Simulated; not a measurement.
{"formula": "C4H9CdCl3N2O", "space_group": "P2_1/c", "property": "effective masses", "method": {"name": "r²SCAN+rVV10 without spin–orbit coupling or phonons, as the bare bands' conductivity masses, averaged over each edge's carriers at 300 K", "program": "The DFT code and BoltzTraP2 26.3.1", "known_error": "We have no test on bands as narrow as its holes', whose masses depend strongly on the functional, and whose real carriers often hop as small polarons, while in our tests the electrons' masses of 12 semiconductors were 8% off HSE06's."}, "notes": ["A carrier's mass is the harmonic mean over directions.", "The distance to the next band is the least at one k-point, among the states within 0.1 eV of the edge.", "Values are capped at 50 mₑ. A heavier mass is only rough, and the interpolation's noise can make it far too light.", "Coordinates of k are in the reciprocal axes of the conventional cell.", "The remaining notes are on the crystal's structure and ground state.", "The gap in r²SCAN+rVV10 is typically 20 to 30% too narrow, by our tests."], "structure": {"cell": {"a": 8.979, "b": 14.463, "c": 7.366, "beta": 94.38}, "sites": [["N", "4e", 0.0583, 0.0501, 0.2074], ["N", "4e", 0.1462, 0.0191, 0.7473], ["H", "4e", 0.0242, 0.6437, 0.9484], ["H", "4e", 0.0331, 0.6751, 0.4119], ["H", "4e", 0.1128, 0.6562, 0.7434], ["H", "4e", 0.1708, 0.0621, 0.2032], ["H", "4e", 0.1945, 0.585, 0.9168], ["H", "4e", 0.2224, 0.0662, 0.7067], ["H", "4e", 0.2999, 0.5846, 0.3554], ["H", "4e", 0.4076, 0.0863, 0.4891], ["H", "4e", 0.4765, 0.0624, 0.6854], ["Cd", "4e", 0.4201, 0.2364, 0.1574], ["C", "4e", 0.0023, 0.5276, 0.7729], ["C", "4e", 0.0554, 0.6085, 0.355], ["C", "4e", 0.088, 0.6074, 0.8502], ["C", "4e", 0.1852, 0.5645, 0.3265], ["O", "4e", 0.4008, 0.1005, 0.6186], ["Cl", "4e", 0.2112, 0.2411, 0.89], ["Cl", "4e", 0.3787, 0.7376, 0.5783], ["Cl", "4e", 0.406, 0.0568, 0.2002]], "relaxed_in": "r²SCAN+rVV10", "starting_structure": "a measured one from the Crystallography Open Database"}, "values": {"electron_mass_mₑ": 0.91, "electron_masses_by_direction_mₑ": {"at 5° from c": 0.64, "along b": 0.9, "at 5° from the normal to the bc plane": 1.6}, "electron_density_of_states_mass_mₑ": 0.88, "effective_density_of_conduction_states_at_300_K_per_cm3": 2.1e+19, "conduction_bottom_at": "Γ", "distance_to_the_next_conduction_band_eV": 0.07, "hole_mass_mₑ": 6.7, "hole_masses_by_direction_mₑ": {"along c": 2.3, "normal to the bc plane": "over 50", "along b": "over 50"}, "hole_density_of_states_mass_mₑ": 11, "effective_density_of_valence_states_at_300_K_per_cm3": 9.4e+20, "valence_top_at": "zone-boundary point k = (0.5, 0.5, −0.5)", "distance_to_the_next_valence_band_eV": 0.0}, "ground_state": {"method": "r²SCAN+rVV10", "program": "dft", "energy_above_hull_meV_per_atom": 119, "magnetic_order": "none"}, "notes_on_the_results": {"notes": ["Holes, whose edge lies at the zone-boundary point k = (0.5, 0.5, −0.5): 2.28 mₑ along c, 140 normal to the bc plane and 690 along b, with a harmonic mean of 6.71. Their density-of-states mass, with all bands and valleys, is 11.2 mₑ. Two bands meet at the edge, to within 5 meV.", "The remaining notes are on the crystal's structure and ground state.", "Its volume ends 5% smaller than in the measured structure from which it began. The calculation leaves out thermal and zero-point expansion."]}, "run_times": {"this_property": ["r²SCAN+rVV10 single point with band energies, 7 runs (80 atoms, 12 k-points): from 13 s (bands at 1 k-point) to 2.0 min (bands at 320 k-points) on 16 vCPUs (AMD EPYC), summing to 8.3 min.", "BoltzTraP2, band interpolation and Boltzmann transport (80 atoms, 13 bands, 434 irreducible k-points): 11 s on 4 vCPUs (Intel Xeon).", "Together these used 2.2 vCPU-hours."]}}